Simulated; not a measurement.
{"material": "amorphous GeO₂", "defect": "In in place of Ge", "method": "These results are calculated by density functional theory, in the hybrid HSE06 unless a key names another functional. The film is modelled by 6 periodic cells, with no surface, which were chosen from 11 for a low energy and a wide gap. First the learned potential PET-MAD-S 1.6 quenched them from the melt at about 60 K/ps, with springs to keep hot anions from pairing. r²SCAN then aged each by keeping whichever of over 100 local disturbances lowered it, and r²SCAN+rVV10 relaxed it to zero stress. Plain r²SCAN then relaxed its atoms once more. Each site is a random Ge atom of a cell. The film only relaxes about the defect, and isn't melted or annealed with it, so an impurity that was there during growth may be bonded otherwise. Our plane-wave PAW DFT code relaxed each charge at fixed volume and spin, first in r²SCAN (500 eV) from distorted starts and from the neighbouring charges' structures, and then in HSE06 (450 eV) from the best of those, at the k-point (¼, ¼, ¼), with Γ too for the band edges. Spin–orbit coupling and zero-point motion are left out. Charged cells have Kumagai and Oba's correction, and vertical levels that of Gake et al., both in our own code, with the film's dielectric constants from perturbation theory in r²SCAN, at Γ in one to three of its cells.", "known_error": "In our tests, mostly on vacancies, H and main-group guests in oxides and nitrides, a site's thermodynamic level in HSE06 moved by 0.05 eV in VASP at the same structures (root mean square), by 0.2 in a cell four times as large, and by 0.2 with 60% more starts, which moved a mean of six sites by 0.1. Most hardly moved, and a few by 1 eV or more. Those starts moved HSE06's vertical levels by 0.4 eV, and formation energies in both HSE06 and r²SCAN by 0.2, apart from two sites in Si₃N₄. Where we compared them, HSE06's gaps of such cells lay from about 1.5 eV under measured ones (SiO₂ and AlN) to about 1 over (Nb₂O₅), so whether a level near an edge is in a real film's gap isn't settled.", "check_against_measurements": "In HSE06, eleven vertical levels in amorphous oxides were 0.9 eV from measured absorption, photoemission and detrapping energies (root mean square), which misses our bar of 0.6, though an absorption also has the attraction that these leave out. The error in a change was 1.2 eV, against 2.1 for predicting none. HSE06's thermodynamic levels in two silicate glasses failed against redox potentials in melts: under 80% of pairs were in order, and changes were worse than predicting none. A melt compensates each charge and these cells don't, and the errors follow the defect's charge, by about 1 eV for each unit.", "definitions": "A level is the Fermi level at which two relaxed charges are equal in energy, whatever barrier lies between them. A vertical level keeps the atoms of its first charge, and has no attraction between electron and hole. Each method's edges are its own highest filled and lowest empty levels of the same cell with nothing added. They can be tail states, and they and the film's own traps can lie on the miscoordinated atoms that a fast quench leaves. U is the level at which a charge gains an electron less that at which it loses one. It is given only at sites where every carrier is on or beside the defect, and the spin on the In changes in both steps with no bond between anions made or broken, so its mean needn't be the difference of the mean levels. A carrier counts as spread if under about half of it lies in a sphere of 15 atoms' volume. So small a cell can't hold a shallow, hydrogen-like state. A state with no unpaired electron is spin-restricted. Each method has its own state of each charge, which is the lowest that it found, except that one with a spread carrier has to be 0.7 eV lower to count, and one with a carrier trapped elsewhere 0.5 eV. Charges that weren't tried can be lower, as the film itself can trap further carriers. A bond is any contact within 0.45 Å of the covalent radii's sum that no third atom bridges at over 80°. Formation energies have the Fermi level at the method's own valence edge, and exchange atoms with tetragonal In and Ge. They leave out what the glass itself gained, where undoing the defect shows a gain. If the In held all the change, its formal valence would be the charge plus 4.", "charges_tried": ["0", "−1", "−2"], "charges_left_out_as_too_large_for_the_cell": ["−3"], "sites": 6, "levels": [{"charges": "0/−1", "above_valence_edge_in_hse06_ev": {"mean": 1.85, "standard_deviation": 0.12, "sites": 6}, "below_conduction_edge_in_hse06_ev": {"mean": 3.37, "standard_deviation": 0.15, "sites": 6}, "above_valence_edge_by_site_in_hse06_ev": [1.89, 1.94, 1.95, 1.83, 1.62, 1.89], "above_valence_edge_in_r2scan_ev": {"mean": 1.07, "standard_deviation": 0.13, "sites": 6}, "notes_on_hse06": ["At all 6 sites the spin changes on the atoms beside the In, and hardly on the In itself."]}, {"charges": "−1/−2", "above_valence_edge_in_hse06_ev": {"mean": 6.05, "standard_deviation": 0.09, "sites": 2}, "below_conduction_edge_in_hse06_ev": {"mean": -0.78, "standard_deviation": 0.28, "sites": 2}, "above_valence_edge_by_site_in_hse06_ev": [5.99, null, null, 6.12, null, null], "above_valence_edge_where_all_carriers_are_on_or_beside_the_defect_in_hse06_ev": {"mean": 5.99, "sites": 1}, "above_valence_edge_in_r2scan_ev": {"mean": 4.96, "standard_deviation": 0.09, "sites": 2}, "notes_on_hse06": ["At 4 of the 6 sites there is no value, as a carrier is spread over the cell at charge −2.", "At 2 of the 6 sites it lies above the conduction edge, so charge −2 is at best metastable.", "At 1 of the 6 sites a carrier lies mainly on the film's atoms beyond the defect's first neighbours at charge −2, in a trap that the film has anyway or that the defect made."]}], "vertical_levels": [{"from_charge": "0", "to_charge": "−1", "above_valence_edge_in_hse06_ev": {"mean": 3.79, "standard_deviation": 0.35, "sites": 6}, "below_conduction_edge_in_hse06_ev": {"mean": 1.43, "standard_deviation": 0.35, "sites": 6}, "above_valence_edge_by_site_in_hse06_ev": [4.01, 3.77, 3.75, 4.09, 3.13, 3.99]}, {"from_charge": "−1", "to_charge": "0", "above_valence_edge_in_hse06_ev": {"mean": 0.56, "standard_deviation": 0.13, "sites": 6}, "below_conduction_edge_in_hse06_ev": {"mean": 4.66, "standard_deviation": 0.12, "sites": 6}, "above_valence_edge_by_site_in_hse06_ev": [0.64, 0.69, 0.7, 0.45, 0.42, 0.45]}, {"from_charge": "−2", "to_charge": "−1", "above_valence_edge_in_hse06_ev": {"mean": 4.22, "sites": 1}, "below_conduction_edge_in_hse06_ev": {"mean": 1.19, "sites": 1}, "above_valence_edge_by_site_in_hse06_ev": [4.22, null, null, null, null, null], "notes_on_hse06": ["At 5 of the 6 sites there is no value, as a carrier lay away from the defect, the orbital nearest the gap wasn't the defect's, the changed state wasn't found on it, or a calculation failed. The mean leaves such sites out."]}], "states_in_hse06": [{"charge": "0", "sites_by_where_its_carriers_lie": {"on or beside the defect": 6}, "sites_where_it_is_the_lowest_of_the_charges_tried_somewhere_in_the_gap": 6, "sites_by_unpaired_electrons": {"1": 6}, "sites_by_element_with_most_spin": {"O": 6}, "spin_on_the_added_In_where_the_state_has_unpaired_electrons": {"mean": -0.01, "standard_deviation": 0.0, "sites": 6}, "bonds_of_the_added_In": {"O": {"mean_number": 4.7, "mean_length_angstrom": 2.13}}, "formation_energy_in_r2scan_ev": {"mean": 2.71, "standard_deviation": 0.4, "sites": 6}}, {"charge": "−1", "sites_where_it_is_the_lowest_of_the_charges_tried_somewhere_in_the_gap": 6, "sites_by_unpaired_electrons": {"0": 6}, "bonds_of_the_added_In": {"O": {"mean_number": 4.0, "mean_length_angstrom": 2.04}}, "formation_energy_in_r2scan_ev": {"mean": 3.78, "standard_deviation": 0.39, "sites": 6}}, {"charge": "−2", "sites_by_where_its_carriers_lie": {"some spread over the cell": 4, "on or beside the defect": 1, "some trapped elsewhere in the film": 1}, "sites_where_it_is_the_lowest_of_the_charges_tried_somewhere_in_the_gap": 0, "sites_by_unpaired_electrons": {"1": 2}, "sites_by_element_with_most_spin": {"In": 1, "Ge": 1}, "the_guests_spin_and_bonds_are_of": "the 1 of these sites with no carrier elsewhere", "spin_on_the_added_In_where_the_state_has_unpaired_electrons": {"mean": 0.59, "sites": 1}, "bonds_of_the_added_In": {"O": {"mean_number": 4.0, "mean_length_angstrom": 2.18}}, "formation_energy_in_r2scan_ev": {"mean": 8.81, "standard_deviation": 0.71, "sites": 2}}], "film": {"cells": 6, "atoms_in_a_cell": {"Ge": 36, "O": 72}, "atoms_of_all_its_cells_by_number_of_bonds_in_r2scan": {"Ge": {"4": 215, "5": 1}, "O": {"2": 431, "3": 1}}, "density_in_r2scan_rvv10_g_per_cm3": 3.62, "static_dielectric_constant_in_r2scan": 5.36, "electronic_dielectric_constant_in_r2scan": 2.6, "gap_in_hse06_ev": 5.22, "gap_in_r2scan_ev": 3.94, "cells_found_to_trap_one_hole_stably_with_nothing_added_in_hse06": "6 of 6", "level_of_that_hole_above_valence_edge_in_hse06_ev": {"mean": 0.5, "standard_deviation": 0.11, "sites": 6}, "cells_found_to_trap_one_electron_stably_with_nothing_added_in_hse06": "1 of 6"}, "run_times": ["a batch of r²SCAN relaxations in our DFT code, 71 runs (108 atoms): 17 to 1,791 s each on 16 vCPUs (AMD EPYC).", "a batch of r²SCAN single points in our DFT code, 6 runs (108 atoms): 11 to 20 s each on 16 vCPUs (AMD EPYC).", "a batch of HSE06 relaxations in our DFT code, 31 runs (108 atoms): 109 to 2,719 s each on 16 vCPUs (AMD EPYC).", "a batch of HSE06 single points in our DFT code, 12 runs (108 atoms): 38 to 706 s each on 16 vCPUs (AMD EPYC)."]}